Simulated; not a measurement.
{"formula": "Ag2AlCl6", "space_group": "C2/c", "property": "orbital make-up of the electronic states", "method": {"name": "r²SCAN+rVV10, with Löwdin's projections of the states", "program": "our DFT code", "known_error": "In our tests on 61 crystals, our DFT code and VASP agreed within 0.05 eV on a centre and 1 point on a share nine times in ten, but another choice of orbitals often changes a share by 10 to 60% of itself, and typically moves a centre by 0.1 eV, or by 0.3 for an early metal's d and 0.7 for a metal's p."}, "notes": ["Our DFT code projects the states on free atoms' orbitals, made orthogonal by Löwdin's method, and our own script averages over energy, so counts and shares are approximate.", "A shell's centre is the mean energy of the middle 80% of its filled states, over all its element's atoms, and its marks are the means around their 10% and 90% points. Its count includes its share of the bonds, so a formally empty shell has one too.", "Energies are from the Fermi level, and states are counted down to −12 eV, or −17 for Al 3p and Cl 3p. A shell may have gaps between its marks, so its centre is a mean and needn't be a level. Weight in a distant band can pull a mark far out, and the centre too.", "Densities of states are of both spins, and are converged to about 5%, except beside narrow peaks and in dips. Those at the Fermi level are averaged over about 0.1 eV, so beside a steep edge they take in its tail.", "The rest of the states lies in shells that aren't named, such as most elements' outer s, or in no orbital, as between the atoms. Most metals' empty p shells aren't projected on, so their neighbours' counts and shares take in part of that weight."], "caution": "The crystal's structure or ground state is in some doubt; see the notes after the results.", "structure": {"cell": {"a": 11.976, "b": 15.493, "c": 5.084, "beta": 114.6}, "sites": [["Ag", "8f", 0.1353, 0.0897, 0.1042], ["Al", "4e", 0, 0.6666, 0.25], ["Cl", "8f", 0.1132, 0.4129, 0.6179], ["Cl", "8f", 0.12, 0.2553, 0.1109], ["Cl", "8f", 0.1307, 0.0789, 0.6026]], "relaxed_in": "r²SCAN+rVV10", "starting_structure": "a calculated one from the Alexandria database"}, "values": {"filled_shells": {"Ag 4d": {"electrons_per_atom": 9.7, "centre_eV": -2.71, "lower_mark_eV": -4.4, "upper_mark_eV": -1.0}, "Al 3p": {"electrons_per_atom": 1.4, "centre_eV": null, "lower_mark_eV": null, "upper_mark_eV": -2.4}, "Cl 3p": {"electrons_per_atom": 5.5, "centre_eV": -2.67, "lower_mark_eV": -4.8, "upper_mark_eV": -0.9}}, "states_at_the_fermi_level_per_eV_per_atom": 0.34, "mean_states_per_eV_per_atom_in_ranges_from_the_fermi_level": {"−1.5 to 0 eV": 0.83, "−0.3 to 0 eV": 0.28, "0 to 0.3 eV": 0.37, "0 to 1.5 eV": 0.074}, "shares_at_the_fermi_level_percent": {"Cl 3p": 57, "Ag 4d": 41, "the rest": 2}, "states_at_the_fermi_level_per_eV_per_atom_of_its_element": {"Ag 4d": 0.62, "Al 3p": 0.007, "Cl 3p": 0.29}}, "ground_state": {"method": "r²SCAN+rVV10", "program": "our DFT code", "energy_above_hull_meV_per_atom": 12, "magnetic_order": "none"}, "notes_on_the_results": {"notes": ["Part of Al 3p lies far down, among the s bands, which pull its lower mark down to −15.0 eV, and can pull its centre too, which comes out at −8.28 eV, so neither is given as a value.", "Within 1.5 eV of the Fermi level the density of states, per eV and atom and averaged over about 0.1 eV, is highest (1.71) at −1.40 eV. Within 1.5 eV of the Fermi level it is lowest (0.000) at the upper end of that range.", "The remaining notes are on the crystal's structure and ground state.", "Started from a learned potential's guess instead, DFT relaxes the crystal into another form, with space group C2/c and 23.71 Å³ per atom, which is 5 meV per atom lower.", "By the formula's charges, there are holes on its Ag or its anions, which r²SCAN+rVV10 may spread too far. So the real crystal may have moments or a gap, as most other salts with such holes do in our calculations."]}, "run_times": {"this_property": ["Our DFT code, r²SCAN+rVV10 single point with density of states (18 atoms, 128 k-points, 896-point k-mesh for the density of states): 71 s on 16 vCPUs (Intel Xeon)."]}}